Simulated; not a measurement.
{"formula": "Ga8SbAs7", "space_group": "F-43m", "property": "Bader charges", "method": {"name": "r²SCAN, with Bader's analysis of the density", "program": "our DFT code", "known_error": "In our tests on over 100 crystals, our DFT code's and VASP's mean charges of an element differed by 0.01 e in the median, and by about 0.3 e at most, in perchlorates, where our DFT code's match a calculation with all the electrons."}, "notes": ["Sites are numbered by element in the order of the structure's list, and are given only where an element's atoms differ by 0.05 e or more.", "A Bader charge is not an oxidation state: in a salt it's usually smaller, and in an alloy it also counts how the atoms share the space.", "Our own script averages the atoms' charges, and gives any maximum of the density on a bond between two like atoms of a non-metal or metalloid to those atoms.", "The values leave out spin–orbit coupling.", "The remaining notes are on the crystal's structure and ground state.", "With spin–orbit coupling a gap in r²SCAN is usually too narrow, so it needn't be nearer the real one than the gap without."], "caution": "The crystal's structure or ground state is in some doubt; see the notes after the results.", "structure": {"cell": {"a": 11.455}, "sites": [["Ga", "16e", 0.1295, 0.1295, 0.1295], ["Ga", "16e", 0.6247, 0.6247, 0.6247], ["Sb", "4a", 0, 0, 0], ["As", "4b", 0.5, 0.5, 0.5], ["As", "24g", 0.0001, 0.25, 0.25]], "relaxed_in": "r²SCAN", "starting_structure": "an ordered model of a disordered alloy, made by putting other elements into a structure from the Materials Project or the Crystallography Open Database and relaxing it with the learned potential PET-OMat"}, "values": {"mean_charges_e": {"Ga": 0.71, "Sb": -0.42, "As": -0.75}, "charges_of_unlike_sites_e": {"Ga1": 0.66, "Ga2": 0.76}, "mean_basin_volumes_Å3": {"Ga": 17.2, "Sb": 33.5, "As": 29.2}}, "ground_state": {"method": "r²SCAN", "program": "our DFT code", "energy_above_hull_meV_per_atom": 18, "magnetic_order": "none"}, "notes_on_the_results": {"notes": ["The remaining notes are on the crystal's structure and ground state.", "Without spin–orbit coupling, a narrow gap in r²SCAN of a compound of Sb, Te, Hg or Tl can be too wide as well as too narrow."]}, "run_times": {"this_property": ["Our DFT code, r²SCAN single point with Bader charges (16 atoms, 5×5×5 k-mesh): 36 s on 4 vCPUs (Intel Xeon)."]}}